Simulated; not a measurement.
{"formula": "Ta8CN7", "space_group": "Fm-3m", "property": "surface energy and work function", "of": {"face": "(3 1 1)", "terminations": ["N (out of CN3), with half a plane of Ta at 0.69 Å, half a plane of N at 1.33 Å and 4 Ta at 1.99 Å beneath it as cut", "half a plane of N, with half a plane of Ta at 0.68 Å, CN2 (out of CN3) at 1.33 Å and 4 Ta at 2.00 Å beneath it as cut"]}, "method": {"name": "r²SCAN on a slab", "program": "dft", "known_error": "In our r²SCAN tests, work functions were 0.2 eV too low on average and up to 0.7 (37 faces of 16 crystals), and five elements' mean surface energies within 21% of measurement; compounds' are untested."}, "notes": ["The surface stress is rough: in our test on one face of a metal, it went from 0.8 to 1.9 N/m with the mesh and the thickness.", "The cut isn't flat, but goes round some atoms.", "The cut breaks 43.4 Ta–Ta (3.03 to 3.21 Å), 29.5 Ta–N (2.20 to 2.27 Å) and 1.6 Ta–C (2.14 Å) bonds per nm², for the two new faces together.", "The slab's two sides differ, so its energy and stress are their means, and any pair of numbers is in the order of the terminations.", "The slab is bare and stoichiometric. A learned potential (PET-OMat) chose its cut and starting positions, from which r²SCAN relaxed it, with its middle held. A reconstruction may have been missed, and no other thickness was tried.", "The values leave out spin–orbit coupling."], "caution": "Some of these results are doubtful; see the notes after them.", "structure": {"cell": {"a": 8.817}, "sites": [["Ta", "8c", 0.25, 0.25, 0.25], ["Ta", "24e", 0.2426, 0, 0], ["C", "4a", 0, 0, 0], ["N", "4b", 0.5, 0.5, 0.5], ["N", "24d", 0, 0.25, 0.25]], "relaxed_in": "r²SCAN", "starting_structure": "an ordered model of a disordered alloy, made by putting other elements into a structure from the Materials Project or the Crystallography Open Database and relaxing it with the learned potential PET-OMat", "slab": {"atoms": 64, "thickness_A": 10.6, "surface_cell": {"a": 6.23, "b": 10.8, "gamma": 106.8}}}, "values": {"mean_surface_energy_J_per_m2": null, "work_function_eV": [3.82, 4.13], "mean_tensile_surface_stress_averaged_over_directions_N_per_m": 3.2, "outer_atoms_move_out_from_slab_middle_A": [{"N": -0.25}, {"N": -0.29}]}, "ground_state": {"method": "r²SCAN", "program": "dft", "energy_above_hull_meV_per_atom": 325, "magnetic_order": "none"}, "notes_on_the_results": {"notes": ["Relaxed in a learned potential, the crystal would itself distort in this face's cell. That may have lowered the surface energy by up to 0.19 J/m², so it isn't given as a value. The slab's free planes may have distorted too, so its other values are less sure.", "Another cut of this face, which the learned potential puts about as low or lower, wasn't calculated to the end or failed a check."]}, "run_times": {"this_property": ["The learned potential PET-OMat, first guess at the structure, which DFT may not use (16 atoms): 13 s on 4 vCPUs (AMD EPYC).", "The learned potential PET-OMat, screening and relaxations of candidate slabs, 3 runs (at most 112 atoms): from 60 s (1 face) to 3.6 min (8 faces) on 16 vCPUs (AMD EPYC), summing to 6.0 min.", "r²SCAN relaxation in a fixed cell, 5 runs (cell with vacuum): from 38 s (48 atoms, 36 k-points, 8 steps) to 4.0 min (64 atoms, 24 k-points, 11 steps) on 16 vCPUs (AMD EPYC), summing to 8.7 min.", "r²SCAN single point, 7 runs: from 25 s (48 atoms, 81 k-points, cell with vacuum) to 2.9 min (64 atoms, 54 k-points, cell with vacuum) on 16 vCPUs (AMD EPYC), summing to 7.8 min.", "r²SCAN single point, 2 runs (16 atoms): 57 s (1,053 k-points) and 75 s (1,215 k-points) on 4 vCPUs (AMD EPYC).", "Together these used 6.2 vCPU-hours.", "These runs were for 5 cuts of its faces together."]}}